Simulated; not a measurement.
{"film": "amorphous In–Ga–Zn oxide (In:Ga:Zn = 1:3:6)", "defect": "one H in an oxygen vacancy", "method": "Plane-wave PAW DFT in VASP 6.6.1, with the potentials In_d, Ga_d_GW, Zn, O and H, at 450 eV, in a periodic amorphous cell of about 72 metal atoms, made self-consistent at the one k-point (¼, ¼, ¼). Each run begins with a rough one in PBEsol, which in a charged cell gives a BRMIX warning, as it starts from neutral atoms. Every run is a single point at a structure that r²SCAN relaxed in our DFT code, in a cell that a learned potential had quenched. A defect's structure is a minimum from a search about one site. It needn't be the lowest there, nor its charge the stable one. The cell has one defect for about 100 O, and a uniform background cancels any charge. Its O are matched to the perfect film's by the least movement, which also names any vacant site, and a distance from the defect is from the nearest of that site and its H. r²SCAN and LAK are meta-GGAs, and HSE06 is a screened hybrid. A quadrupole coupling, as NMR sees it, is C_Q = eQV_zz/h, where V_zz is the largest principal value in size of the electric field gradient at the nucleus, with the atoms at rest and no spin. η is that tensor's asymmetry, from 0 to 1, and near 1 the sign of C_Q means little. Q is 2.85783 for ²H, −25.58 for ¹⁷O, 772 for ¹¹⁵In, 107 for ⁷¹Ga and 122 for ⁶⁷Zn, in mb (Pyykkö, Mol. Phys. 116, 1328, 2018), the last good to 8%. The cores are frozen, so their polarisation is left out. The atoms described are any H, any hydroxyl's O, the nearest metal to any H on metal and, where electrons are trapped, the nearby metal or pair of metals whose spheres gain most s electrons in r²SCAN. Beside an H, those must also match the metals that hold the electrons in our DFT code. If that leaves no O or no metal, the most changed one is added, which is that within 4 Å whose 1s level the defect moves most, up or down. In, Ga and Zn count as bonded to O within 2.65, 2.35 and 2.5 Å, and to H within 2.45, 2.2 and 2.25, and H to O within 1.3.", "film's_making": "The film is modelled by 8 cubic, periodic and stoichiometric cells of 154 atoms, with no surface and no hydrogen of their own. A learned potential cooled each from a melt, at 10 K/ps from 1,900 to 700 K, at no pressure. r²SCAN relaxed the cells to zero pressure, though a cube keeps a shear stress of about 1 GPa, and aged them: it put a vacancy (neutral, and +2) or a proton at each O, or a hydride beside each metal atom, relaxed, undid that and relaxed again, and kept any form that was over 0.04 eV lower with no O–O or metal–metal bond. A wider search can still find lower ones. A sputtered or ALD film isn't made so, and its structure may differ.", "known_errors": "Against PySCF's r²SCAN with all electrons in 11 small molecules, the gradients at In, Ga and Zn were on average 10 to 12% too small with the usual potentials, and 2 to 4% with semicore ones, which free the next s and p shells. With either they were about 4% too small at O, and 3% too large at H. In four cells of amorphous InGaZnO₄, semicore potentials raised In's by 10%, Ga's by 9% and Zn's by 4%. No value here is corrected for that. In five defects' cells with the usual potentials, a cutoff of 600 eV or four k-points moved an element's in r²SCAN by under 1% on average. No larger cell was tried, and no second code has repeated a film.", "lab_check": "Against seven measured couplings of Zn, Ga and O in crystalline oxides and hydroxides, r²SCAN's median miss was 20%, which misses our bar of 15%, LAK's 20% and HSE06's 18%. r²SCAN's were 20 to 26% too small at three Ga, 43% at the one Zn, and up to 17% too large at three O. With semicore potentials, which we tried afterwards, its median miss was 18%. We found none at In or H, or in a film.", "series": "Quadrupole couplings: single H atoms in oxygen vacancies in amorphous In–Ga–Zn oxide (In:Ga:Zn = 1:3:6)", "cell": {"name": "cell 8, site 132", "atoms_with_no_defect": "In7 Ga21 Zn42 O84", "side_Å": 12.48, "film's_density_g/cm³": 5.44}, "charge": "−1", "hydrogen_is": "H on metal", "metals_about_the_vacant_site_in_the_perfect_film": "GaZn3", "atoms_within_4_Å_of_the_defect_or_described_below,_by_their_numbers_in_this_cell,_xyz_in_Å": "the vacant site: 2.61 -1.06 -0.74; H 153: 0.00 0.00 0.00; Zn 39: 1.22 -1.15 0.19; Ga 14: 3.75 -1.56 0.43; Zn 29: 2.80 0.65 -0.77; Zn 65: -0.24 0.35 1.74; O 97: 1.14 -2.94 -0.84; O 83: -0.85 -1.42 -1.90; Zn 36: 1.77 -2.61 -2.65; O 124: 1.07 -1.00 2.16; O 115: 1.63 0.94 -2.38; O 139: 5.21 -2.12 -0.62; O 112: -0.61 2.22 1.77; O 136: 3.14 -3.10 1.27; Zn 56: -1.32 2.63 0.00; Zn 48: 4.89 -1.79 -2.45; Zn 32: 0.13 -0.18 -2.98; O 135: 2.40 1.59 1.01; O 88: -2.74 1.40 -0.52; O 99: 4.40 -0.08 -3.18; O 74: -2.23 -0.39 2.29; O 107: 4.49 -0.66 1.89; O 127: 3.60 -3.06 -3.27; Zn 58: -3.31 0.07 0.72; O 117: 1.54 -1.24 -3.99; O 141: 0.38 3.38 -0.75; O 75: 4.64 1.77 -0.94; In 2: 2.11 -4.57 0.17; Ga 15: 3.47 0.83 2.28; Zn 63: 2.74 0.40 -4.13; Ga 13: -2.68 -1.57 -2.05; Ga 17: -0.63 -3.41 -1.56; Zn 67: 1.20 2.79 -2.44", "about_this_form": ["A wider search in r²SCAN has since found a lower form at this site and charge.", "Its H is bonded as at charge +1, and metals nearby trap the two further electrons. Except in Ga-rich films with no In, such forms nearly always lie over their site's form at +1 in HSE06, even with the Fermi level at the conduction edge."], "nuclei": [{"nucleus": "²H of atom 153", "is": "an H on metal", "neighbours_(and_how_many_O_each_metal_has)": "Zn at 1.69 Å (2 O), Zn at 1.79 Å (3 O); nearest O at 2.52 and 2.61 Å", "C_Q_MHz": {"r²SCAN": -0.037, "LAK": -0.038, "HSE06": -0.038}, "η": {"r²SCAN": 0.8, "LAK": 0.8, "HSE06": 0.8}}, {"nucleus": "¹⁷O of atom 124", "is": "the most changed O within 4 Å", "neighbours_(and_how_many_O_each_metal_has)": "Zn at 1.90 Å (4 O), Zn at 1.93 Å (3 O), Zn at 1.98 Å (2 O)", "from_the_defect_Å": 2.61, "in_the_perfect_film": "Zn at 1.83 Å (3 O), Zn at 1.88 Å (4 O), Zn at 1.95 Å (4 O)", "moved_from_there_Å": 0.63, "in_the_perfect_film_in_r²SCAN": {"C_Q_MHz": 5.22, "η": 0.28}, "C_Q_MHz": {"r²SCAN": 2.47, "LAK": 2.33, "HSE06": 2.55}, "η": {"r²SCAN": 0.69, "LAK": 0.72, "HSE06": 0.72}}, {"nucleus": "⁶⁷Zn of atom 39", "is": "a metal with a share of the trapped electrons", "neighbours": "O at 1.98 and 2.07 Å; H at 1.69 Å; nearest metal Ga at 2.58 Å", "from_the_defect_Å": 1.67, "in_the_perfect_film": "O at 1.88, 1.97, 2.05 and 2.06 Å; nearest metal Zn at 2.75 Å", "moved_from_there_Å": 0.7, "s_electrons_gained_in_r²SCAN": 0.07, "in_the_perfect_film_in_r²SCAN": {"C_Q_MHz": 24.1, "η": 0.91}, "C_Q_MHz": {"r²SCAN": 16.7, "LAK": 16.6, "HSE06": 17.3}, "η": {"r²SCAN": 0.61, "LAK": 0.68, "HSE06": 0.62}}, {"nucleus": "⁷¹Ga of atom 14", "is": "a metal with a share of the trapped electrons", "neighbours": "O at 1.86, 1.87 and 1.88 Å; nearest metal Zn at 2.58 Å", "from_the_defect_Å": 1.71, "in_the_perfect_film": "O at 1.82, 1.83, 1.85 and 1.87 Å; nearest metal Zn at 3.10 Å", "moved_from_there_Å": 0.25, "s_electrons_gained_in_r²SCAN": 0.08, "in_the_perfect_film_in_r²SCAN": {"C_Q_MHz": 10.3, "η": 0.76}, "C_Q_MHz": {"r²SCAN": -7.5, "LAK": -9.0, "HSE06": -8.3}, "η": {"r²SCAN": 0.54, "LAK": 0.45, "HSE06": 0.5}}], "other_atoms_within_4_Å": {"columns": "the atom (and its neighbours), its distance from the defect in Å, C_Q in MHz in the perfect film in r²SCAN, the same here in r²SCAN, LAK and HSE06, and η here in r²SCAN", "rows": ["Zn 29 (3 O, was 4 O) 1.72 16.1 13.6 14.5 14.5 0.84", "Zn 65 (3 O and 1 H, was 3 O) 1.79 49.7 -31.3 -31.4 -32.9 0.25", "O 97 (InGaZn2) 2.38 2.58 -0.76 -0.78 -0.81 0.91", "O 83 (Ga2Zn, was GaZn2) 2.52 5.34 5.50 5.25 5.62 0.26", "Zn 36 (4 O) 2.60 -17.8 26.9 27.4 27.3 0.78", "O 115 (Zn4) 2.77 -2.39 -2.68 -2.61 -2.68 0.52", "O 139 (GaZn3) 2.81 2.57 2.33 2.19 2.44 0.60", "O 112 (InZn2) 2.91 5.72 4.93 4.64 5.12 0.16", "O 136 (InGaZn) 2.91 3.94 4.84 4.58 5.01 0.46", "Zn 56 (4 O) 2.94 25.9 25.7 26.2 26.2 0.39", "Zn 48 (4 O) 2.95 -15.4 -15.2 -15.3 -15.7 0.26", "Zn 32 (4 O) 2.99 14.5 -19.0 -19.2 -19.9 0.65", "O 135 (InGaZn) 3.05 5.39 5.76 5.50 5.89 0.63", "O 88 (GaZn2) 3.12 4.21 4.56 4.18 4.77 0.59", "O 99 (GaZn2) 3.19 4.60 4.38 4.11 4.53 0.32", "O 74 (GaZn3) 3.22 2.39 2.26 2.15 2.35 0.38", "O 107 (InGa2) 3.26 5.36 4.97 4.67 5.18 0.18", "O 127 (GaZn3) 3.37 -3.04 -2.70 -2.67 -2.78 0.59", "Zn 58 (4 O) 3.39 16.0 15.8 16.2 16.3 0.71", "O 117 (Zn4) 3.43 1.01 1.20 1.20 1.17 0.93", "O 141 (In2Zn2) 3.49 -1.75 -2.00 -1.97 -2.06 0.12", "O 75 (Ga2Zn2) 3.50 1.46 1.84 1.77 1.94 0.28", "In 2 (5 O) 3.66 219 226 223 237 0.84", "Ga 15 (4 O) 3.67 19.8 23.4 23.6 24.3 0.80", "Zn 63 (4 O) 3.69 -19.9 -20.3 -20.6 -21.3 0.85", "Ga 13 (4 O) 3.72 9.1 16.4 16.4 17.1 0.28", "Ga 17 (5 O, was 4 O) 3.81 26.2 15.6 15.5 16.0 0.41", "Zn 67 (4 O) 3.90 20.7 17.9 18.4 18.1 0.91"]}, "run_times": ["r²SCAN ground state, with core levels and field gradients, in VASP, 2 runs (154 atoms): 327 to 494 s each on 16 vCPUs (AMD EPYC, Intel Xeon).", "LAK ground state, with core levels and field gradients, in VASP (154 atoms): 787 s on 16 vCPUs (Intel Xeon).", "HSE06 ground state, with core levels and field gradients, in VASP (154 atoms): 3,040 s on 16 vCPUs (AMD EPYC)."]}